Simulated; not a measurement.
{"formula": "ZnCoIrO6", "space_group": "P-31c", "property": "magnetic ground state among collinear orders", "method": {"name": "r²SCAN+U (U = 2.3 eV on Co)", "program": "The DFT code, and the DFT code for spin–orbit coupling, in r²SCAN's locally collinear form", "known_error": "On oxides and halides with a U in our tests, it told rightly whether a magnet has a net moment or is an antiferromagnet in 158 of 184, missed measured ordered moments by 0.3 μB on average, and gave an order to 10 of 11 that really have none. Its competing phases and elements may have used any of our builds. Put on one zero, their energies agreed within 0.13 meV per atom in nine of ten, but about one magnetic run in fifty ended in another state."}, "notes": ["The moments are spins alone, and a site's is that within a sphere whose radius is about 0.4 of its atom's shortest bond. That holds only a third to three quarters of a 4d or 5d ion's spin.", "The values with spin–orbit coupling rest on a further run, with no atom moved and the spins started along c. All the others leave it out.", "The magnetic orders were compared without spin–orbit coupling, which is strong on Ir, and can change which is lowest."], "caution": "Some of these results are doubtful; see the notes after them.", "values": {"magnetic_order": "antiferromagnetic", "kind_of_order_is_decided_in_this_method": true, "net_moment_μB_per_formula_unit": 0.0, "site_moments_μB": {"Co": [0.12, -0.12], "Ir": [0.62, -0.62], "O": [0.16, -0.16, 0.02, -0.02]}, "with_spin_orbit": {"sizes_of_spin_moments_μB": {"Ir": 0.53, "O": {"from": 0.02, "to": 0.14}}}, "without_it_on_the_same_k_points": {"sizes_of_spin_moments_μB": {"Ir": 0.63, "O": {"from": 0.03, "to": 0.17}}}, "list_of_orders": [{"order": "parallel spins", "energy_meV_per_magnetic_atom": 0}, {"order": "spins opposed in none of the Ir–Ir pairs at 4.92 Å and all at 5.21 Å", "energy_meV_per_magnetic_atom": 26}, {"order": "no moments", "energy_meV_per_magnetic_atom": 66}, {"order": "spins opposed in all of the Co–Ir pairs at 2.84 Å, none of the Ir–Ir pairs at 4.92 Å, half at 5.21 Å and all of the Co–Ir pairs at 5.68 Å (2.6 μB on Co)", "energy_meV_per_magnetic_atom": 784}]}, "structure": {"cell": {"a": 4.916, "c": 8.726}, "sites": [["Zn", "2b", 0, 0, 0], ["Co", "2c", "1/3", "2/3", 0.25], ["Ir", "2d", "2/3", "1/3", 0.25], ["O", "12i", 0.0038, 0.358, 0.132]], "relaxed_in": "r²SCAN+U (U = 2.3 eV on Co)", "starting_structure": "a calculated one from the Alexandria database"}, "ground_state": {"method": "r²SCAN+U", "program": "The DFT code, and the DFT code for spin–orbit coupling, in r²SCAN's locally collinear form", "energy_above_hull_meV_per_atom": 133}, "notes_on_the_results": {"notes": ["By their coarse meshes of k-points, the list's energies can be several meV off.", "Spins are opposed in 2/3 of the Ir–Ir pairs at 4.92 Å and in 2/3 at 5.20 Å. The spins form alternating (110) layers, 2.5 Å apart.", "This is the lowest state found from 23 collinear starts. The list's distances and energies, per Ir, are from rougher runs with fewer k-points, on the structure relaxed from parallel spins. The order that ends lowest has 2/3 of Ir–Ir at 4.92 Å and 2/3 at 5.21 Å opposed. With the two compared states relaxed and with the full k-points, this state lies 31 meV per Ir below parallel spins. The list leaves out further states, from +80 up.", "In its magnetic order, a distortion strains the crystal by up to 0.3% and shifts atoms by up to 0.02 Å, which is averaged out in the structure that is given.", "The crystal comes out as a metal with its U, which suits insulators: a U favours moments, and an order of charges or orbitals that would open a gap can be missed.", "That build's U acts on slightly different orbitals, and its runs started from the ground state's moments, but not from its filling of the orbitals. The run with the coupling was started afresh, and also from larger moments. The starts ended within 0.1 meV per atom of each other, and the first is given. The spins' common axis was held where it started, and another may be lower in energy. Of the runs with and without the coupling, the DFT code warned, as it usually does for a metal with a U, that a state with another order of spins, orbitals or charges may be lower and have a gap.", "With spin–orbit coupling, Ir's spin density can point many ways within each atom, and r²SCAN has no unique form for that. The run with it takes the locally collinear form, which follows the spin's direction at each point. The gap and Ir's spin can depend strongly on that choice, and on the code. The projected form, which is the DFT code's default and takes only the spin along one axis, tends to give narrower gaps, and the multicollinear form wider ones. None is known to be the most accurate.", "The integral of the spin density's size, whatever its direction, is 1.65 μB per formula unit with the coupling and 2.01 without it."]}}